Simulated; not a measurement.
{"material": "amorphous Zn₆₄Ge₃₀In₆ oxide", "nominal_atomic_percent": {"Ge": 12.88, "In": 2.58, "O": 57.08, "Zn": 27.47}, "how_its_cells_were_made": "The learned potential PET-MAD-S 1.6 cooled 6 melts of about 99 atoms (starting temperature 2900 to 3500 K) at 63 to 78 K/ps, with its pressure corrected to DFT's, to 45% of their starting temperature, and then to 300 K in a few ps. VASP, in r²SCAN+rVV10 without spin, then relaxed each glass's atoms and volume at 0 K. Springs kept the hot anions from pairing. So fast a quench leaves more disorder than a real glass has, and the composition may really crystallise or unmix.", "cell": "Number 5 of 6. One cell's values scatter about the glass's.", "atoms_in_the_cell": {"Ge": 13, "In": 2, "O": 56, "Zn": 27}, "structure": {"method": "A learned potential's quench, last relaxed in r²SCAN+rVV10 by our DFT code.", "cubic_cell_side_angstrom": 10.625, "positions_angstrom": {"Ge": [[8.24, 0.84, 7.73], [8.17, 6.45, 4.93], [0.77, 9.01, 1.73], [0.2, 5.96, 2.8], [9.98, 10.5, 3.97], [3.18, 8.6, 5.89], [6.04, 3.76, 3.7], [5.26, 7.9, 0.02], [7.89, 9.36, 2.13], [0.62, 5.18, 5.63], [2.23, 3.62, 2.4], [0.14, 5.75, 8.62], [3.16, 6.52, 8.4]], "In": [[9.65, 8.26, 7.52], [2.42, 0.68, 4.38]], "O": [[10.22, 3.73, 5.78], [1.99, 4.51, 6.53], [9.69, 10.37, 5.67], [1.72, 5.98, 9.29], [7.52, 5.28, 6.03], [4.86, 4.74, 4.65], [9.25, 9.06, 3.24], [9.41, 6.03, 1.7], [4.08, 7.58, 4.69], [9.58, 6.92, 9.2], [2.08, 9.57, 0.75], [7.19, 1.42, 9.06], [7.32, 8.05, 1.17], [1.12, 7.43, 2.39], [4.16, 9.82, 6.68], [4.27, 5.25, 8.09], [5.92, 2.13, 4.35], [7.8, 4.06, 3.62], [5.78, 6.26, 10.47], [10.18, 4.13, 8.52], [3.68, 7.75, 9.59], [5.68, 3.66, 2.01], [9.37, 1.44, 3.48], [3.23, 0.32, 9.36], [0.58, 4.25, 2.24], [9.95, 1.39, 8.04], [4.38, 2.46, 6.92], [5.26, 0.53, 1.21], [8.62, 9.81, 8.49], [6.75, 6.84, 3.99], [2.58, 2.81, 3.95], [0.04, 1.21, 0.16], [1.51, 5.69, 4.18], [0.01, 6.33, 6.91], [7.47, 4.63, 8.79], [6.86, 10.61, 6.71], [6.75, 9.71, 3.53], [2.57, 7.4, 7.02], [5.76, 7.34, 7.27], [3.26, 5.05, 2.07], [0.84, 10.38, 2.99], [4.58, 8.19, 1.61], [8.52, 3.07, 0.5], [1.76, 9.41, 5.34], [4.98, 3.42, 10.12], [5.93, 9.17, 9.66], [1.99, 2.76, 8.83], [7.93, 2.29, 6.54], [8.45, 7.93, 5.88], [10.02, 8.98, 0.66], [7.98, 0.2, 1.22], [0.7, 9.33, 8.37], [3.95, 10.37, 3.48], [9.8, 6.02, 4.35], [2.65, 2.35, 1.28], [1.82, 1.36, 6.26]], "Zn": [[1.94, 1.48, 10.27], [3.34, 0.91, 7.57], [0.67, 10.6, 6.91], [4.77, 4.94, 0.78], [8.42, 4.4, 1.8], [6.03, 1.81, 6.31], [3.42, 3.57, 5.63], [2.39, 9.25, 9.4], [6.2, 5.92, 8.48], [6.6, 0.18, 10.42], [5.74, 9.2, 7.7], [6.92, 3.21, 9.86], [5.45, 8.19, 3.34], [7.61, 9.54, 5.31], [5.6, 6.24, 5.75], [8.93, 7.31, 0.33], [3.36, 6.1, 3.67], [10.11, 10.28, 9.75], [3.74, 3.45, 8.62], [9.94, 2.67, 9.72], [4.57, 2.24, 0.91], [0.87, 2.86, 7.26], [9.31, 1.59, 1.53], [5.62, 0.7, 3.14], [8.82, 2.8, 4.79], [3.72, 10.01, 1.57], [8.46, 4.1, 7.28]]}}, "density": {"method": "The volume that VASP's r²SCAN+rVV10 gave after the learned potential's quench.", "known_error": "It was 4% from the measured density (root mean square) in 45 oxide glasses and dense films.", "g_per_cm3": 5.31}, "thermal_conductivity": {"method": "Calculated by the harmonic theory of Allen and Feldman, in r²SCAN+rVV10 without spin, by our plane-wave PAW DFT code. That relaxed the cell's atoms again at its volume, to 0.003 eV/Å, and found its force constants by perturbation theory, at 500 eV and Γ. They were interpolated to 4×4×4 wavevectors, with the long-ranged forces of the Born charges. A mode's diffusivity sums its couplings to the others by the heat flux, and we gave that sum's delta function a Gaussian's standard deviation of 1 meV, which is four spacings of the lower half of the modes. The modes have Bose–Einstein statistics, and the structure is frozen at every temperature. Anharmonicity, the long free paths of sound waves, any electrons' heat and a film's interfaces are left out.", "known_error": "It usually reads low, and it failed its check on films. For about 55 bulk oxide glasses at room temperature, it gave a median 0.8 of the measured value, and 0.65 to 1.1 for eight in ten. About a quarter of those were measured as diffusivities, which we multiplied by our own heat capacities. For 19 oxide and nitride films the median was 0.8 too, but that range was 0.5 to 1.6, and it predicted the changes between one laboratory's films no better than assuming none. In–Zn and In–Ga–Zn oxides read 0.45 to 0.75, and no oxide of Hf or Zr could be checked. Other temperatures are nearly unchecked, and the cold values can be much lower still, as Si₃N₄'s was at 100 K.", "at_300_k_w_per_m_k": 0.725, "along_x_y_and_z_at_300_k_w_per_m_k": [0.68, 0.705, 0.788], "by_temperature_w_per_m_k": {"100 K": 0.454, "150 K": 0.57, "200 K": 0.643, "250 K": 0.691, "300 K": 0.725, "400 K": 0.765, "500 K": 0.788, "600 K": 0.801}}, "dielectric_response": {"method": "Perturbation theory in r²SCAN+rVV10 by our DFT code, on a shifted 2×2×2 mesh, with the ions' part from the harmonic modes at Γ. One soft mode can dominate that part in a cell.", "known_error": "These weren't themselves checked against measurements. In 356 oxide cells both constants were a median 2% above those of a method in VASP, whose static constant erred by about 25% against measured oxides. That one was 1.6 to 1.8 times too high for five of nine films with much La or Zr, and only 0.4 to 0.6 of the four highest measured constants, those of Nb₂O₅, SrTa₂O₆, LaLuO₃ and a bismuth borate.", "electronic_dielectric_constant": 3.82, "static_dielectric_constant": 14.3, "mean_born_charges_e": {"Ge": 3.43, "In": 3.17, "O": -1.94, "Zn": 2.13}}, "run_times": ["r²SCAN+rVV10 relaxation, perturbation theory with a field and Allen–Feldman sums in our DFT code (98 atoms): 804 s on 16 vCPUs (AMD EPYC)."]}